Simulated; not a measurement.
{"formula": "Er2ZnS4", "space_group": "Pnma", "property": "phonon spectrum", "method": {"name": "harmonic phonons by finite displacements in r²SCAN", "program": "Our DFT code for the forces and phonopy 4.13 for the interpolation, with our own scripts for the force constants and sums", "known_error": "In our tests of r²SCAN on insulators without moments, the highest optical frequency at Γ, without any longitudinal shift, was typically 1.3% from the measured one (91 crystals) and the entropy at 298 K 1.2% (62), with nine in ten within about 6 and 4%, but one soft polar mode was 30% too low."}, "notes": ["The force constants are from frozen waves at 8 distinct wavevectors, on a superlattice that is at least 12 Å across.", "The LO–TO splitting is from Born charges and ε∞ found by perturbation theory in our DFT code with r²SCAN.", "The sums over the modes are given whether or not the crystal survives to each temperature, and leave out anharmonicity and thermal expansion.", "The sums also lack the part of the 4f electrons that are held in the core.", "An instability between the calculated wavevectors could be missed, as could a weak one to a uniform strain.", "The Debye temperature is that of a Debye spectrum with the same mean frequency, and can lie far from the usual one, which rests on the sound waves.", "The dispersion's lines are in the reciprocal axes of the conventional cell, and run from Γ up to the wave that doubles the primitive cell. A point with * is interpolated, which is least sure for the lowest branches, and can make a real mode imaginary. At ζ = 0 the longitudinal modes have their shift for that direction.", "Wavevectors q are in the reciprocal axes of the conventional cell.", "Our tests of these vibrations against measurement had no crystal with a partly filled 4f shell in the core.", "The remaining notes are on the crystal's structure and ground state.", "Er is calculated as trivalent, with its 4f electrons held in the core, so their moment and levels are left out. Its PAW file is pslibrary's, regenerated with an added f projector that was set by agreement with VASP.", "The gap in r²SCAN is usually too narrow, but the 4f levels that are left out, above all Pr's and Tb's, can really lie inside a wide gap, and make the real one narrower still."], "caution": "The crystal's structure or ground state is in some doubt; see the notes after the results.", "structure": {"cell": {"a": 13.372, "b": 7.791, "c": 6.27}, "sites": [["Er", "4a", 0, 0, 0], ["Er", "4c", 0.2343, 0.25, 0.4956], ["Zn", "4c", 0.4083, 0.25, 0.9117], ["S", "4c", 0.0701, 0.25, 0.7434], ["S", "4c", 0.4098, 0.25, 0.2751], ["S", "8d", 0.1681, 0.5132, 0.2443]], "relaxed_in": "r²SCAN", "starting_structure": "a calculated one from the Materials Project"}, "values": {"has_imaginary_modes": false, "highest_frequency_cm-1": 373, "optical_frequencies_at_gamma_cm-1": [40, 49, 51, 54, 56, 59, 64, 64, 70, 74, 76, 76, 78, 78, 79, 83, 88, 88, 97, 100, 101, 105, 111, 121, 125, 141, 142, 145, 146, 148, 153, 163, 177, 192, 194, 196, 200, 203, 206, 207, 210, 218, 219, 220, 220, 220, 221, 223, 224, 224, 224, 230, 230, 231, 235, 236, 236, 241, 242, 248, 249, 254, 258, 270, 271, 277, 290, 292, 294, 295, 302, 310, 315, 328, 328, 333, 339, 348, 349, 361, 372], "frequencies_at_zone_boundary_cm-1": {"q = (1/2, 0, 0)": [28, 28, 30, 30, 50, 50, 54, 54, 63, 63, 69, 69, 72, 72, 73, 73, 79, 79, 81, 81, 90, 90, 102, 102, 106, 106, 136, 136, 138, 138, 142, 142, 155, 155, 169, 169, 192, 192, 201, 201, 205, 205, 213, 213, 218, 218, 220, 220, 223, 223, 224, 224, 228, 228, 233, 233, 234, 234, 236, 236, 246, 246, 255, 255, 260, 260, 273, 273, 285, 285, 295, 295, 296, 296, 317, 317, 330, 330, 342, 342, 349, 349, 368, 368], "q = (1/2, 0, 1/2)": [40, 40, 49, 49, 50, 50, 58, 58, 60, 60, 68, 68, 68, 68, 82, 82, 85, 85, 93, 93, 95, 95, 111, 111, 111, 111, 117, 117, 129, 129, 134, 134, 147, 147, 171, 171, 192, 192, 204, 204, 205, 205, 207, 207, 207, 207, 214, 214, 216, 216, 219, 219, 226, 226, 231, 231, 241, 241, 244, 244, 249, 249, 261, 261, 262, 262, 267, 267, 283, 283, 292, 292, 294, 294, 322, 322, 325, 325, 335, 335, 353, 353, 372, 372], "q = (0, 0, 1/2)": [41, 41, 49, 49, 52, 52, 56, 56, 57, 57, 68, 68, 73, 73, 79, 79, 80, 80, 96, 96, 98, 98, 109, 109, 111, 111, 116, 116, 129, 129, 134, 134, 148, 148, 170, 170, 191, 191, 204, 204, 206, 206, 207, 207, 208, 208, 214, 214, 216, 216, 216, 216, 226, 226, 231, 231, 240, 240, 245, 245, 249, 249, 261, 261, 261, 261, 267, 267, 283, 283, 292, 292, 294, 294, 322, 322, 325, 325, 335, 335, 352, 352, 373, 373], "q = (0, 1/2, 0)": [46, 46, 46, 46, 54, 54, 58, 58, 66, 66, 71, 71, 77, 77, 80, 80, 85, 85, 88, 88, 90, 90, 109, 109, 113, 113, 119, 119, 130, 130, 136, 136, 150, 150, 159, 159, 198, 198, 201, 201, 209, 209, 216, 216, 220, 220, 222, 222, 223, 223, 226, 226, 228, 228, 229, 229, 230, 230, 239, 239, 241, 241, 249, 249, 270, 270, 275, 275, 289, 289, 291, 291, 306, 306, 322, 322, 334, 334, 335, 335, 353, 353, 360, 360], "q = (1/2, 1/2, 0)": [48, 48, 48, 48, 51, 51, 51, 51, 69, 69, 69, 69, 81, 81, 81, 81, 86, 86, 86, 86, 98, 98, 98, 98, 118, 118, 118, 118, 133, 133, 133, 133, 154, 154, 154, 154, 198, 198, 198, 198, 212, 212, 212, 212, 221, 221, 221, 221, 226, 226, 226, 226, 228, 228, 228, 228, 233, 233, 233, 233, 246, 246, 246, 246, 273, 273, 273, 273, 290, 290, 290, 290, 313, 313, 313, 313, 335, 335, 335, 335, 357, 357, 357, 357], "q = (1/2, 1/2, 1/2)": [51, 51, 51, 51, 59, 59, 59, 59, 63, 63, 63, 63, 79, 79, 79, 79, 89, 89, 89, 89, 94, 94, 94, 94, 120, 120, 120, 120, 129, 129, 129, 129, 157, 157, 157, 157, 199, 199, 199, 199, 206, 206, 206, 206, 215, 215, 215, 215, 222, 222, 222, 222, 229, 229, 229, 229, 240, 240, 240, 240, 248, 248, 248, 248, 270, 270, 270, 270, 290, 290, 290, 290, 311, 311, 311, 311, 328, 328, 328, 328, 360, 360, 360, 360], "q = (0, 1/2, 1/2)": [53, 53, 53, 53, 58, 58, 58, 58, 65, 65, 69, 69, 77, 77, 77, 77, 83, 83, 89, 89, 90, 90, 102, 102, 118, 118, 118, 118, 131, 131, 132, 132, 152, 152, 161, 161, 198, 198, 201, 201, 207, 207, 207, 207, 215, 215, 215, 215, 221, 221, 223, 223, 224, 224, 233, 233, 238, 238, 242, 242, 246, 246, 249, 249, 265, 265, 274, 274, 289, 289, 294, 294, 304, 304, 315, 315, 328, 328, 328, 328, 360, 360, 360, 360]}, "dispersion_cm-1": {"(ζ, 0, 0)": {"ζ = 0": [0, 0, 0, 40, 49, 51, 54, 56, 59, 64, 64, 70, 74, 76, 76, 78, 79, 79, 84, 87, 89, 97, 100, 101, 105, 111, 121, 125, 141, 144, 146, 148, 151, 153, 163, 177, 192, 194, 196, 200, 206, 207, 210, 219, 219, 220, 220, 221, 221, 222, 223, 224, 224, 230, 230, 231, 235, 236, 236, 241, 242, 248, 249, 254, 258, 270, 271, 276, 277, 290, 292, 294, 295, 302, 310, 323, 328, 333, 339, 342, 348, 356, 361, 372], "ζ = 1/4*": [15, 15, 27, 37, 43, 48, 53, 61, 63, 64, 66, 69, 73, 75, 77, 77, 79, 79, 81, 84, 89, 89, 100, 105, 106, 107, 128, 131, 138, 143, 144, 147, 150, 158, 163, 175, 192, 193, 198, 201, 206, 206, 211, 217, 219, 219, 220, 220, 222, 222, 223, 225, 227, 228, 230, 232, 235, 236, 236, 239, 242, 248, 251, 256, 258, 266, 271, 275, 281, 289, 293, 294, 295, 300, 312, 321, 329, 332, 340, 342, 348, 353, 364, 371], "ζ = 1/2": [28, 28, 30, 30, 50, 50, 54, 54, 63, 63, 69, 69, 72, 72, 73, 73, 79, 79, 81, 81, 90, 90, 102, 102, 106, 106, 136, 136, 138, 138, 142, 142, 155, 155, 169, 169, 192, 192, 201, 201, 205, 205, 213, 213, 218, 218, 220, 220, 223, 223, 224, 224, 228, 228, 233, 233, 234, 234, 236, 236, 246, 246, 255, 255, 260, 260, 273, 273, 285, 285, 295, 295, 296, 296, 317, 317, 330, 330, 342, 342, 349, 349, 368, 368]}, "(0, ζ, 0)": {"ζ = 0": [0, 0, 0, 40, 49, 51, 54, 56, 59, 64, 64, 70, 74, 76, 76, 79, 79, 80, 83, 87, 88, 97, 100, 101, 105, 114, 121, 125, 141, 142, 145, 146, 148, 153, 163, 177, 192, 196, 196, 203, 206, 207, 210, 219, 219, 220, 220, 221, 221, 223, 224, 224, 224, 230, 230, 231, 235, 236, 236, 241, 242, 248, 249, 252, 254, 258, 270, 271, 290, 292, 294, 295, 302, 310, 315, 328, 328, 332, 333, 339, 348, 349, 361, 372], "ζ = 1/4*": [25, 25, 49, 51, 51, 54, 56, 58, 59, 64, 64, 71, 72, 75, 75, 77, 81, 86, 87, 87, 87, 100, 104, 106, 107, 116, 118, 120, 136, 139, 142, 146, 147, 148, 157, 172, 195, 198, 198, 202, 208, 209, 210, 218, 219, 219, 221, 221, 222, 223, 224, 224, 226, 229, 231, 231, 234, 234, 235, 239, 242, 244, 246, 256, 261, 266, 271, 271, 291, 292, 293, 295, 301, 310, 318, 326, 331, 333, 333, 338, 349, 350, 359, 368], "ζ = 1/2": [46, 46, 46, 46, 54, 54, 58, 58, 66, 66, 71, 71, 77, 77, 80, 80, 85, 85, 88, 88, 90, 90, 109, 109, 113, 113, 119, 119, 130, 130, 136, 136, 150, 150, 159, 159, 198, 198, 201, 201, 209, 209, 216, 216, 220, 220, 222, 222, 223, 223, 226, 226, 228, 228, 229, 229, 230, 230, 239, 239, 241, 241, 249, 249, 270, 270, 275, 275, 289, 289, 291, 291, 306, 306, 322, 322, 334, 334, 335, 335, 353, 353, 360, 360]}, "(0, 0, ζ)": {"ζ = 0": [0, 0, 0, 40, 49, 51, 54, 56, 59, 64, 64, 71, 75, 76, 76, 78, 79, 79, 83, 88, 88, 98, 100, 101, 105, 111, 121, 125, 141, 142, 145, 146, 148, 156, 166, 177, 192, 194, 196, 200, 203, 206, 207, 210, 219, 219, 220, 220, 221, 222, 224, 224, 224, 230, 230, 231, 235, 236, 236, 239, 242, 248, 249, 254, 258, 270, 271, 271, 277, 290, 292, 294, 295, 302, 315, 328, 328, 329, 333, 341, 349, 361, 371, 372], "ζ = 1/4*": [30, 32, 40, 49, 51, 53, 53, 56, 61, 62, 63, 66, 70, 73, 78, 80, 81, 82, 84, 91, 92, 100, 102, 103, 111, 118, 119, 121, 125, 126, 141, 143, 158, 160, 167, 170, 191, 194, 199, 201, 205, 206, 206, 209, 212, 213, 214, 217, 217, 218, 223, 223, 225, 226, 231, 231, 232, 238, 244, 244, 245, 248, 256, 256, 261, 267, 268, 270, 278, 288, 292, 294, 295, 296, 323, 323, 326, 329, 330, 340, 350, 355, 372, 373], "ζ = 1/2": [41, 41, 49, 49, 52, 52, 56, 56, 57, 57, 68, 68, 73, 73, 79, 79, 80, 80, 96, 96, 98, 98, 109, 109, 111, 111, 116, 116, 129, 129, 134, 134, 148, 148, 170, 170, 191, 191, 204, 204, 206, 206, 207, 207, 208, 208, 214, 214, 216, 216, 216, 216, 226, 226, 231, 231, 240, 240, 245, 245, 249, 249, 261, 261, 261, 261, 267, 267, 283, 283, 292, 292, 294, 294, 322, 322, 325, 325, 335, 335, 352, 352, 373, 373]}}, "density_of_states": {"bin_width_cm-1": 20, "percent_of_modes": [0, 1, 9, 9, 8, 6, 5, 4, 2, 3, 12, 12, 7, 5, 6, 3, 6, 3, 2]}, "mean_frequency_cm-1": 188, "mean_frequency_by_element_cm-1": {"Er": 102, "Zn": 146, "S": 242}, "debye_temperature_of_the_mean_frequency_K": 361, "widest_gap_cm-1": 14, "branch_groups": [{"branches": 36, "range_cm-1": [0, 177], "kinetic_energy_percent": {"Er": 61, "Zn": 24, "S": 15}}, {"branches": 48, "range_cm-1": [191, 373], "kinetic_energy_percent": {"S": 89}}], "zero_point_energy_meV_per_atom": 35.0, "vibrational_free_energy_meV_per_atom": {"50 K": 34, "100 K": 30, "200 K": 12, "298 K": -17, "600 K": -147, "1000 K": -379}, "vibrational_entropy_J_per_K_mol_atoms": {"50 K": 4.0, "100 K": 11.2, "200 K": 23.6, "298 K": 32.5, "600 K": 49.1, "1000 K": 61.7}, "isochoric_heat_capacity_J_per_K_mol_atoms": {"50 K": 6.9, "100 K": 14.3, "200 K": 21.0, "298 K": 23.0, "600 K": 24.4, "1000 K": 24.8}, "isochoric_specific_heat_at_298_K_J_per_g_K": 0.304, "mean_on_site_force_constant_N_per_m": {"Er": 133, "Zn": 107, "S": 121}, "rms_displacement_along_one_axis_at_298_K_Å": {"Er": 0.093, "Zn": 0.11, "S": 0.095}, "rms_displacement_along_one_axis_at_0_K_Å": {"Er": 0.036, "Zn": 0.049, "S": 0.051}, "rms_displacement_by_axis_at_298_K_Å": {"Er": {"a": 0.093, "b": 0.09, "c": 0.096}, "Zn": {"a": 0.121, "b": 0.12, "c": 0.086}, "S": {"a": 0.096, "b": 0.096, "c": 0.093}}}, "ground_state": {"method": "r²SCAN", "program": "our DFT code", "energy_above_hull_meV_per_atom": 13, "magnetic_order_without_4f_moments": "none"}, "notes_on_the_results": {"notes": ["The optical frequencies at Γ are without the shift of the longitudinal modes, which takes none above the highest.", "The zone's boundary is listed only where a wave doubles the cell. The softest mode there has 67% of its kinetic energy on Er, 22% on S and 11% on Zn, and moves the atoms mostly along b.", "The remaining notes are on the crystal's structure and ground state.", "Learned potentials relaxed some other structures of this formula and put them higher, and DFT didn't calculate them, so one may still be lower."]}, "run_times": {"this_property": ["Our DFT code, r²SCAN single point (28 atoms, 32 k-points): 1.8 min on 4 vCPUs (Intel Xeon).", "Our DFT code, r²SCAN single point, 114 runs: from 21 s (28 atoms, 32 k-points) to 3.3 min (56 atoms, 16 k-points) on 16 vCPUs, summing to 2.6 h.", "Our DFT code, r²SCAN DFPT permittivity and Born charges with their ground state (28 atoms, 24 k-points, 192-point k-mesh for the field's response in a reduced basis): 7.8 min on 16 vCPUs (Intel Xeon).", "phonopy, phonon spectrum and thermal properties from given force constants (28 atoms): 5 s on 4 vCPUs (AMD EPYC).", "phonopy, phonon density of states from given force constants (28 atoms): 2 s on 4 vCPUs (AMD EPYC).", "phonopy, phonon dispersion from given force constants (28 atoms): 2 s on 4 vCPUs (AMD EPYC).", "Together these used 44 vCPU-hours."]}}